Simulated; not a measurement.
{"formula": "TaVS", "space_group": "P2_1/c", "property": "orbital make-up of the electronic states", "method": {"name": "r²SCAN, with Löwdin's projections of the states", "program": "our DFT code", "known_error": "In our tests on 61 crystals, our DFT code and VASP agreed within 0.05 eV on a centre and 1 point on a share nine times in ten, but another choice of orbitals often changes a share by 10 to 60% of itself, and typically moves a centre by 0.1 eV, or by 0.3 for an early metal's d and 0.7 for a metal's p."}, "notes": ["Our DFT code projects the states on free atoms' orbitals, made orthogonal by Löwdin's method, and our own script averages over energy, so counts and shares are approximate.", "A shell's centre is the mean energy of the middle 80% of its filled states, over all its element's atoms, and its marks are the means around their 10% and 90% points. Its count includes its share of the bonds, so a formally empty shell has one too.", "Energies are from the Fermi level, and states are counted down to −17 eV. A shell may have gaps between its marks, so its centre is a mean and needn't be a level. Weight in a distant band can pull a mark far out, and the centre too.", "Densities of states are of both spins, and are converged to about 5%, except beside narrow peaks and in dips. Those at the Fermi level are averaged over about 0.1 eV, so beside a steep edge they take in its tail.", "The rest of the states lies in shells that aren't named, such as most elements' outer s, or in no orbital, as between the atoms. Most metals' empty p shells aren't projected on, so their neighbours' counts and shares take in part of that weight.", "These states are calculated without spin–orbit coupling, which would split Ta 5d."], "values": {"filled_shells": {"Ta 5d": {"electrons_per_atom": 4.1, "centre_eV": -2.62, "lower_mark_eV": -7.4, "upper_mark_eV": -0.7}, "V 3d": {"electrons_per_atom": 4.1, "centre_eV": -2.07, "lower_mark_eV": -6.7, "upper_mark_eV": -0.5}, "S 3p": {"electrons_per_atom": 4.3, "centre_eV": -6.63, "lower_mark_eV": -8.1, "upper_mark_eV": -4.4}}, "states_at_the_fermi_level_per_eV_per_atom": 0.51, "mean_states_per_eV_per_atom_in_ranges_from_the_fermi_level": {"−1.5 to 0 eV": 0.78, "−0.3 to 0 eV": 0.41, "0 to 0.3 eV": 0.61, "0 to 1.5 eV": 0.7}, "shares_at_the_fermi_level_percent": {"V 3d": 60, "Ta 5d": 32, "S 3p": 2, "the rest": 6}, "states_at_the_fermi_level_per_eV_per_atom_of_its_element": {"Ta 5d": 0.49, "V 3d": 0.92, "S 3p": 0.037}}, "structure": {"cell": {"a": 5.647, "b": 5.11, "c": 6.343, "beta": 106.38}, "sites": [["Ta", "4e", 0.0396, 0.2467, 0.3866], ["V", "4e", 0.3843, 0.7496, 0.471], ["S", "4e", 0.3444, 0.0784, 0.2113]], "relaxed_in": "r²SCAN", "starting_structure": "a calculated one from the Alexandria database"}, "ground_state": {"method": "r²SCAN", "program": "our DFT code", "energy_above_hull_meV_per_atom": 208, "magnetic_order": "none"}, "notes_on_the_results": {"notes": ["Within 1.5 eV of the Fermi level the density of states, per eV and atom and averaged over about 0.1 eV, is highest (1.23) at −0.90 eV. It stays above half of that from −2.43 to −0.53 eV, which reaches beyond those 1.5 eV. Within 1.5 eV of the Fermi level it is lowest (0.39) at −0.15 eV."]}, "run_times": {"this_property": ["Our DFT code, r²SCAN single point with density of states (12 atoms, 294 k-points, 1,716-point k-mesh for the density of states): 40 s on 16 vCPUs (AMD EPYC)."]}}